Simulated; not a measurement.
{"formula": "Zn3In2O6", "space_group": "R3m", "property": "large polarons", "method": {"name": "r²SCAN, by Fröhlich's model and Feynman's solution of it, from the band masses, the Born charges and the vibrations at Γ", "program": "dft", "known_error": "In our tests on six simple semiconductors and halides, the electrons' coupling lay within 20% of the value that follows from measurements in five (listed by Devreese, arXiv:cond-mat/0004497) and was half of it in CuCl (whose measured phonon we took from memory), and holes, edges of d or f bands and compounds of Pb, Bi or Po weren't tested."}, "notes": ["Spin–orbit coupling is left out. Where an edge is made of the levels of In, other than s levels, it can change that carrier's mass severalfold, and the other values change with the mass.", "Masses are in electron masses, at the polar phonons' energy from each band edge, and α is the Fröhlich coupling. The model leaves out short-range forces, which can trap a carrier whatever its α.", "The remaining notes are on the crystal's structure and ground state.", "The gap of an oxide of Zn, Cd, In or tetravalent Sn in r²SCAN is often half the real one."], "caution": "Some of these results are doubtful; see the notes after them.", "values": {"electron_frohlich_coupling": 1.08, "electron_polaron_binding_meV": 59, "electron_polaron_mass_m_e": 0.24, "hole_frohlich_coupling": 4.12, "hole_polaron_binding_meV": 229, "hole_polaron_mass_m_e": null, "mean_longitudinal_polar_phonon_meV": 54}, "structure": {"cell": {"a": 3.409, "c": 41.712}, "sites": [["Zn", "3a", 0, 0, 0], ["Zn", "3a", 0, 0, 0.1312], ["Zn", "3a", 0, 0, 0.5239], ["In", "3a", 0, 0, 0.2619], ["In", "3a", 0, 0, 0.3992], ["O", "3a", 0, 0, 0.0673], ["O", "3a", 0, 0, 0.1784], ["O", "3a", 0, 0, 0.3471], ["O", "3a", 0, 0, 0.452], ["O", "3a", 0, 0, 0.571], ["O", "3a", 0, 0, 0.9536]], "relaxed_in": "r²SCAN", "starting_structure": "a calculated one from the Alexandria database"}, "ground_state": {"method": "r²SCAN", "program": "dft", "energy_above_hull_meV_per_atom": 84, "magnetic_order": "none"}, "notes_on_the_results": {"notes": ["ε∞ is 4.46 and ε₀ is 13.5, and 1/ε∞ − 1/ε₀, as a mean over directions, is 0.149. The longitudinal polar modes that screen most lie between 30 and 90 meV. One mean stands for them only roughly.", "Electrons, at Γ: the conductivity mass is 0.20, and α uses ⟨√m⟩² = 0.20. Summed over the polar modes, α is 1.08, and with a mean phonon of 54 meV the length √(ħ/2mω) is 18.8 Å. The polaron is bound by 59.2 meV, and its mass is 0.24.", "Holes, at Γ: the conductivity mass is 2.8, and α uses ⟨√m⟩² = 2.6, over 2 bands. Summed over the polar modes, α is 4.12, and with a mean phonon of 52 meV the length √(ħ/2mω) is 5.3 Å. The polaron is bound by 229 meV, and its mass is 19. With the band's anisotropy, the coupling is taken to add to the polaron's mass as α = 6.00 would in a round band. The bands' mixing, which is left out, would make the polaron heavier. By direction and band, the masses run from about 0.45 to 100 or more, so one mass stands for them only roughly. The polaron's mass counts as no value, since at so strong a coupling it rises steeply with any error in α, and the carrier may trap itself.", "With so narrow a calculated gap, ε∞ and a light band's mass can be far off, and the polarons' values with them.", "The remaining notes are on the crystal's structure and ground state.", "Another structure of this formula, one from the Materials Project in space group P2_1/m, lies 44 meV per atom below the crystal."]}, "run_times": {"this_property": ["r²SCAN DFPT Γ-point phonons, permittivity and Born charges with their ground state (11 atoms, 196 k-points, further k-points of its own for the field's response): 77 s on 16 vCPUs (Intel Xeon).", "r²SCAN single point with band energies (11 atoms, 100 k-points, bands at 56 k-points): 21 s on 4 vCPUs (Intel Xeon).", "Together these used 22 vCPU-minutes."]}}